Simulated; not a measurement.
{"guest": "H", "face": "Cu(110)", "about": "H on the face and between the atoms under it. That bears on whether it gathers at the face of a growing film of Cu, or is buried in it.", "coverage": "1 H atom in the cell, or 1.8 on each nm²", "method": "Plane-wave PAW DFT in VASP 6.6.1, with its usual datasets at 450 eV. rev-vdW-DF2 made the structures, from the proposals of the learned potential PET-MAD. RPBE, BEEF-vdW and r²SCAN+rVV10 are single points on those, with all lengths scaled to each one's own lattice. The face is an ideal one, in a small cell with no other defect, and energies are electronic unless they say otherwise. The slab is Cu54, 10.1 Å thick with its lowest 18 atoms held, in a cell of 0.55 nm² by 23.7 Å. Its k-mesh is 3×3 for structures and 7×7 for energies, which are extrapolated from a Gaussian smearing of 0.2 eV, and have a dipole correction. The slab's runs have no spin, and each state was tested for a magnet from one start in rev-vdW-DF2. Against rev-vdW-DF2's, lengths are +2.0% in RPBE, +1.6% in BEEF-vdW, -1.0% in r²SCAN+rVV10. A depth is measured from the surface that a ball of radius 4 Å traces as it rolls over the film's nuclei. An atom is on the face where that is negative, shallow down to 2.15 Å, and deep from there to 4.3 Å.", "search": "PET-MAD relaxed 224 starts of the atom, on the face and under it, and found 10 minima that leave the other atoms on their sites. DFT relaxed the lowest few of each zone, and also started in up to three shallow holes where PET-MAD has no minimum. A zone's state is the lowest that ended there. Any structure in which whole planes of the film had slid was set aside, even if lower, since these values are for the unfaulted film. PET-MAD then tried 29 bands between near minima, and 48 pushes of the atom. A top is the highest saddle that DFT converged on the lowest route that was found between two states, and was followed down on both sides. A route may begin at any site on the face whose depth is less than −0.8 Å, since moves along the face are taken to be easier. A lower state or route may exist, and a hop this near the face needn't have the bulk's barrier.", "known_errors": ["Our check against measurements, mostly quoted ones, had only lone atoms in pure metals, with no halogen and only two on a lattice site. It added the interstitials' zero-point energies. For the deepest H's energy against the enthalpy of solution in the bulk, in 14 cases (H), rev-vdW-DF2 was off by a mean 0.11 eV (24% of their mean size), and by 21% in the changes between them, which met our mark. The first figure is 42% in RPBE, 52% in BEEF-vdW and 23% in r²SCAN+rVV10. For the face's state against the deepest, beside the enthalpy of segregation, in 15 cases (C, S, Si and H), rev-vdW-DF2 was off by a mean 0.29 eV (23% of their mean size), and by 56% in the changes between them, which missed our mark. The first figure is 25% in RPBE, 25% in BEEF-vdW and 30% in r²SCAN+rVV10. Those on a lattice site were off by 0.70 eV (50%) and 0.75 eV (79%), against measurements that we had marked beforehand as weak.", "For the barriers against measured ones, most of which are of diffusion in the bulk and were set beside the inner hop's, in 15 cases (C, H, N and O), rev-vdW-DF2 was off by a mean 0.24 eV (18% of their mean size), and by 34% in the changes between them, which missed our mark. The first figure is 17% in RPBE, 19% in BEEF-vdW and 19% in r²SCAN+rVV10.", "In random samples, the differences between a case's states and tops moved by a mean 0.01 eV (1% of their mean size) and at most 0.10 eV, in 174 cases, with two more k-points each way in rev-vdW-DF2. Lone atoms' formation energies then moved by a mean 0.01 eV (1% of their mean size) and at most 0.14 eV, in 171 cases. The Bader charges' grid wasn't tested.", "Our DFT code, a second code with its own datasets, differed on the energies between states and tops by a mean 0.02 eV (1% of their mean size) and at most 0.14 eV, in 122 cases, and in r²SCAN+rVV10 by a mean 0.02 eV (1% of their mean size) and at most 0.15 eV, in 122 cases. It didn't repeat the formation energies.", "On lattice sites, a larger slab moved those differences in rev-vdW-DF2 by a mean 0.11 eV (13% of their mean size) and at most 0.53 eV, in 18 cases, and the formation energies by a mean 0.09 eV (5% of their mean size) and at most 0.59 eV, in 20 cases.", "Between the atoms, a larger slab moved those differences in rev-vdW-DF2 by a mean 0.08 eV (4% of their mean size) and at most 0.37 eV, in 9 cases, and the formation energies by a mean 0.05 eV (4% of their mean size) and at most 0.20 eV, in 9 cases.", "With three times the starts, on the same potential, 1 of 119 states and 1 of 15 tops were new or over 0.05 eV lower."], "states": {"on the face": {"formation_energy_eV": {"from": "½ H2, in the gas", "rev-vdW-DF2": -0.08, "RPBE": 0.04, "BEEF-vdW": 0.11, "r²SCAN+rVV10": -0.21, "range": "0.32 eV, 291% of their mean size", "signs": "differ"}, "in_rev-vdW-DF2": {"depth_Å": -1.09, "height_over_the_clean_face's_outermost_atoms_Å": 0.58, "nearest_neighbours_Å": {"Cu": [1.71, 1.72, 1.83]}, "bader_charge_e": -0.25, "largest_move_of_a_film_atom_Å": 0.12, "strain_energy_of_the_film_without_its_guests_on_the_structures_mesh_eV": 0.04, "wavenumbers_cm-1": "564 921 1044", "it_and_its_neighbours_Å": "H 0.00 0.00 0.58; Cu -0.52 -1.54 0.05; Cu -1.38 0.88 0.05; Cu 0.79 0.28 -1.05"}}, "shallow": {"formation_energy_eV": {"from": "½ H2, in the gas", "rev-vdW-DF2": 0.45, "RPBE": 0.54, "BEEF-vdW": 0.62, "r²SCAN+rVV10": 0.37, "range": "0.25 eV, 51% of their mean size", "signs": "agree"}, "energy_over_that_on_the_face_eV": {"rev-vdW-DF2": 0.53, "RPBE": 0.49, "BEEF-vdW": 0.51, "r²SCAN+rVV10": 0.58, "range": "0.09 eV, 17% of their mean size", "signs": "agree"}, "in_rev-vdW-DF2": {"depth_Å": 1.94, "height_over_the_clean_face's_outermost_atoms_Å": -2.42, "nearest_neighbours_Å": {"Cu": [1.84, 1.84, 1.86, 1.86, 1.87, 1.88]}, "bader_charge_e": -0.22, "largest_move_of_a_film_atom_Å": 0.09, "strain_energy_of_the_film_without_its_guests_on_the_structures_mesh_eV": 0.07, "wavenumbers_cm-1": "660 675 727", "it_and_its_neighbours_Å": "H 0.00 0.00 -2.42; Cu 1.73 0.62 -2.45; Cu -1.74 -0.61 -2.45; Cu 0.43 -1.22 -3.75; Cu -0.44 1.23 -3.75; Cu 0.43 -1.22 -1.07; Cu -0.44 1.23 -1.07"}}, "deep": {"formation_energy_eV": {"from": "½ H2, in the gas", "rev-vdW-DF2": 0.52, "RPBE": 0.61, "BEEF-vdW": 0.69, "r²SCAN+rVV10": 0.45, "range": "0.24 eV, 42% of their mean size", "signs": "agree"}, "energy_over_that_on_the_face_eV": {"rev-vdW-DF2": 0.6, "RPBE": 0.56, "BEEF-vdW": 0.58, "r²SCAN+rVV10": 0.67, "range": "0.11 eV, 18% of their mean size", "signs": "agree"}, "in_rev-vdW-DF2": {"depth_Å": 3.34, "height_over_the_clean_face's_outermost_atoms_Å": -3.71, "nearest_neighbours_Å": {"Cu": [1.83, 1.83, 1.84, 1.84, 1.86, 1.86]}, "bader_charge_e": -0.21, "largest_move_of_a_film_atom_Å": 0.06, "strain_energy_of_the_film_without_its_guests_on_the_structures_mesh_eV": 0.06, "wavenumbers_cm-1": "692 697 720", "it_and_its_neighbours_Å": "H 0.00 0.00 -3.71; Cu 0.43 -1.23 -2.43; Cu -0.43 1.23 -2.43; Cu -1.73 -0.61 -3.72; Cu 1.73 0.62 -3.72; Cu 0.44 -1.23 -5.04; Cu -0.44 1.23 -5.04"}}}, "barriers": {"rates": "By transition-state theory for one atom, at kT/h over the highest in free energy of the top and the two states, with no tunnelling or count of equivalent paths. Only that atom vibrates, harmonically and as in rev-vdW-DF2, with modes under 50 cm⁻¹ raised to that. At a top it has the two modes across its own motion.", "°C": [200, 300, 400], "from the face to the shallow state": {"route": "PET-MAD's route has 2 saddles, of which DFT tried the highest 1. DFT tried the tops of 2 routes.", "inward": {"barrier_eV": {"rev-vdW-DF2": 0.89, "RPBE": 0.84, "BEEF-vdW": 0.85, "r²SCAN+rVV10": 0.99, "range": "0.15 eV, 17% of their mean size"}, "rev-vdW-DF2_zero_point_change_to_the_top_eV": 0.01, "rev-vdW-DF2_prefactor_at_300_°C_per_s": "8.1e+12", "log10_rate_constant_per_s": {"rev-vdW-DF2": [3.3, 5.0, 6.2], "RPBE": [3.8, 5.4, 6.5], "BEEF-vdW": [3.7, 5.3, 6.4], "r²SCAN+rVV10": [2.2, 4.1, 5.4], "range": [1.6, 1.3, 1.1]}}, "outward": {"barrier_eV": {"rev-vdW-DF2": 0.36, "RPBE": 0.35, "BEEF-vdW": 0.34, "r²SCAN+rVV10": 0.41, "range": "0.07 eV, 19% of their mean size"}, "rev-vdW-DF2_zero_point_change_to_the_top_eV": 0.04, "rev-vdW-DF2_prefactor_at_300_°C_per_s": "7.1e+12", "log10_rate_constant_per_s": {"rev-vdW-DF2": [8.6, 9.3, 9.9], "RPBE": [8.7, 9.4, 10.0], "BEEF-vdW": [8.8, 9.5, 10.0], "r²SCAN+rVV10": [8.0, 8.9, 9.5], "range": [0.8, 0.6, 0.5]}}, "top_in_rev-vdW-DF2": {"depth_Å": 1.14, "height_over_the_clean_face's_outermost_atoms_Å": -1.59, "nearest_neighbours_Å": {"Cu": [1.62, 1.62, 1.64, 2.01]}, "bader_charge_e": -0.21, "largest_move_of_a_film_atom_Å": 0.19, "strain_energy_of_the_film_without_its_guests_on_the_structures_mesh_eV": 0.22, "wavenumbers_cm-1": "1330 1395", "it_and_its_neighbours_Å": "H 0.00 0.00 -1.59; Cu -0.12 -1.51 -1.03; Cu -1.05 1.09 -1.03; Cu 1.26 0.44 -2.55; Cu 1.18 0.41 -0.02"}, "minima_on_its_two_sides_in_rev-vdW-DF2": {"outer": {"is": "on the face", "depth_Å": -0.61, "eV_against_the_top_on_the_structures_mesh": -0.86}, "inner": {"is": "shallow", "depth_Å": 1.93, "eV_against_the_top_on_the_structures_mesh": -0.32}}}, "from the shallow state to the deep state": {"route": "PET-MAD's route has 4 saddles, of which DFT tried the highest 4. DFT tried the tops of 2 routes.", "inward": {"barrier_eV": {"rev-vdW-DF2": 0.4, "RPBE": 0.37, "BEEF-vdW": 0.36, "r²SCAN+rVV10": 0.45, "range": "0.09 eV, 23% of their mean size"}, "rev-vdW-DF2_zero_point_change_to_the_top_eV": 0.05, "rev-vdW-DF2_prefactor_at_300_°C_per_s": "7.0e+12", "log10_rate_constant_per_s": {"rev-vdW-DF2": [8.0, 8.9, 9.5], "RPBE": [8.3, 9.1, 9.7], "BEEF-vdW": [8.5, 9.2, 9.8], "r²SCAN+rVV10": [7.5, 8.4, 9.1], "range": [1.0, 0.8, 0.7]}}, "outward": {"barrier_eV": {"rev-vdW-DF2": 0.33, "RPBE": 0.3, "BEEF-vdW": 0.29, "r²SCAN+rVV10": 0.37, "range": "0.08 eV, 25% of their mean size"}, "rev-vdW-DF2_zero_point_change_to_the_top_eV": 0.05, "rev-vdW-DF2_prefactor_at_300_°C_per_s": "7.2e+12", "log10_rate_constant_per_s": {"rev-vdW-DF2": [8.8, 9.5, 10.0], "RPBE": [9.1, 9.8, 10.2], "BEEF-vdW": [9.2, 9.8, 10.3], "r²SCAN+rVV10": [8.4, 9.2, 9.7], "range": [0.8, 0.6, 0.6]}}, "top_in_rev-vdW-DF2": {"depth_Å": 3.97, "height_over_the_clean_face's_outermost_atoms_Å": -4.46, "nearest_neighbours_Å": {"Cu": [1.61, 1.61, 1.61]}, "bader_charge_e": -0.22, "largest_move_of_a_film_atom_Å": 0.17, "strain_energy_of_the_film_without_its_guests_on_the_structures_mesh_eV": 0.21, "wavenumbers_cm-1": "1425 1475", "it_and_its_neighbours_Å": "H 0.00 0.00 -4.46; Cu 1.29 0.45 -3.62; Cu -1.03 1.10 -5.04; Cu -0.11 -1.50 -5.04"}, "minima_on_its_two_sides_in_rev-vdW-DF2": {"outer": {"is": "below the deep zone", "depth_Å": 4.46, "eV_against_the_top_on_the_structures_mesh": -0.17}, "inner": {"is": "deep", "depth_Å": 3.34, "eV_against_the_top_on_the_structures_mesh": -0.32}}}}, "run_times": ["rev-vdW-DF2 single points on a crystal at several volumes in VASP (1 atoms): 406 s on 16 vCPUs (AMD EPYC).", "RPBE single points on a crystal at several volumes in VASP (1 atoms): 24 s on 16 vCPUs (AMD EPYC).", "BEEF-vdW single points on a crystal at several volumes in VASP (1 atoms): 333 s on 16 vCPUs (AMD EPYC).", "r²SCAN+rVV10 single points on a crystal at several volumes in VASP (1 atoms): 81 s on 16 vCPUs (AMD EPYC).", "a search with the learned potential PET-MAD, 6 runs (54 to 55 atoms): 16 to 560 s each on 16 vCPUs (AMD EPYC, Intel Xeon).", "rev-vdW-DF2 relaxation of a slab in VASP, with the learned potential PET-MAD choosing the steps, 13 runs (54 to 55 atoms): 321 to 1,698 s each on 16 vCPUs (AMD EPYC, Intel Xeon).", "rev-vdW-DF2 single point on a slab in VASP, with Bader's charges by critic2, 8 runs (54 to 55 atoms): 694 to 1,544 s each on 16 vCPUs (AMD EPYC, Intel Xeon).", "RPBE, BEEF-vdW and r²SCAN+rVV10 single points on a slab in VASP, 6 runs (54 to 55 atoms): 4,785 to 7,176 s each on 16 vCPUs (AMD EPYC).", "rev-vdW-DF2 test for spin in VASP (54 atoms): 1,312 s on 16 vCPUs (AMD EPYC).", "rev-vdW-DF2 test for spin, force constants of a guest, and single point without it in VASP, 5 runs (55 atoms): 1,697 to 2,404 s each on 16 vCPUs (AMD EPYC, Intel Xeon).", "rev-vdW-DF2 search for a saddle in VASP, with the learned potential PET-MAD choosing the steps, 7 runs (55 atoms): 682 to 1,126 s each on 16 vCPUs (AMD EPYC, Intel Xeon).", "rev-vdW-DF2 relaxations from a saddle's two sides in VASP, with the learned potential PET-MAD choosing the steps, 2 runs (55 atoms): 1,328 to 1,625 s each on 16 vCPUs (AMD EPYC, Intel Xeon).", "rev-vdW-DF2 relaxation of a molecule, and its single points in four functionals, in VASP (2 atoms): 132 s on 16 vCPUs (AMD EPYC)."]}